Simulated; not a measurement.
{"formula": "Y2IrZn16", "space_group": "R3m", "property": "plasma frequency and Fermi velocity", "method": {"name": "r²SCAN", "program": "The DFT code and BoltzTraP2 26.3.1", "known_error": "In our tests on 28 metals, its plasma frequencies missed the measured ones by 13% in the median and were mostly too high, most of all in the magnets Fe and FeSn, at 1.7 and 2.6 times the measured."}, "notes": ["BoltzTraP2 interpolated the bands from 1572 irreducible k-points. The sums over the Fermi surface are at 300 K, without spin–orbit coupling. The plasma frequency is Drude's, unscreened. All electrons are taken to have one mean free path λ, which isn't calculated. Correlations that make electrons heavier are left out."], "structure": {"cell": {"a": 8.854, "c": 12.953}, "sites": [["Y", "3a", 0, 0, 0], ["Y", "3a", 0, 0, 0.3319], ["Ir", "3a", 0, 0, 0.5609], ["Zn", "3a", 0, 0, 0.762], ["Zn", "9b", 0.1642, 0.8358, 0.4931], ["Zn", "9b", 0.1653, 0.8347, 0.1457], ["Zn", "9b", 0.1721, 0.8279, 0.8432], ["Zn", "18c", 0.0455, 0.3784, 0.3256]], "relaxed_in": "r²SCAN", "starting_structure": "a calculated one from the Alexandria database"}, "values": {"plasma_frequency_eV": 3.17, "rms_fermi_velocity_1e5_m_per_s": 3.77, "resistivity_times_mean_free_path_1e-16_ohm_m2": 21.1, "lowest_plasma_frequency_eV": 2.98, "highest_plasma_frequency_eV": 3.52, "resistivity_times_mean_free_path_along_best_axis_1e-16_ohm_m2": 18.0, "resistivity_times_mean_free_path_along_worst_axis_1e-16_ohm_m2": 23.1}, "ground_state": {"method": "r²SCAN", "program": "dft", "energy_above_hull_meV_per_atom": 14, "magnetic_order": "none"}, "notes_on_the_results": {"notes": ["The plasma frequency is 2.98 eV in the ab plane and 3.52 along c, with a root mean square of 3.17. On their own k-mesh, these sums have 0.42 states per eV and atom at the Fermi level.", "The resistivity times λ is 23.1 × 10⁻¹⁶ Ω m² in the ab plane and 18.0 along c, with a harmonic mean of 21.1."]}, "run_times": {"this_property": ["r²SCAN single point with band energies, 9 runs (19 atoms, 175 k-points): from 37 s (bands at 44 k-points) to 8.8 min (bands at 1,572 k-points) on 16 vCPUs (Intel Xeon), summing to 21 min.", "BoltzTraP2, band interpolation and Boltzmann transport, 5 runs (19 atoms, 5 bands): from 3 s (44 irreducible k-points) to 17 s (1,572 irreducible k-points) on 4 vCPUs (AMD EPYC), summing to 33 s.", "Together these used 5.8 vCPU-hours."]}}